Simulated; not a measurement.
{"formula": "Na3Y(PO4)2", "space_group": "C2/m", "property": "Bader charges", "method": {"name": "r²SCAN, with Bader's analysis of the density", "program": "our DFT code", "known_error": "In our tests on over 100 crystals, our DFT code's and VASP's mean charges of an element differed by 0.01 e in the median, and by about 0.3 e at most, in perchlorates, where our DFT code's match a calculation with all the electrons."}, "notes": ["A Bader charge is not an oxidation state: in a salt it's usually smaller, and in an alloy it also counts how the atoms share the space.", "Our own script averages the atoms' charges, and gives any maximum of the density on a bond between two like atoms of a non-metal or metalloid to those atoms.", "The remaining notes are on the crystal's structure and ground state.", "The gap in r²SCAN is typically 20 to 30% too narrow, by our tests."], "caution": "The crystal's structure or ground state is in some doubt; see the notes after the results.", "structure": {"cell": {"a": 8.83, "b": 5.599, "c": 7.027, "beta": 90.32}, "sites": [["Na", "2a", 0, 0, 0], ["Na", "4i", 0.3153, 0, 0.2088], ["Y", "2c", 0, 0, 0.5], ["P", "4i", 0.3472, 0, 0.7267], ["O", "4i", 0.2536, 0, 0.5411], ["O", "4i", 0.2433, 0, 0.8973], ["O", "8j", 0.0476, 0.2759, 0.2699]], "relaxed_in": "r²SCAN", "starting_structure": "a calculated one, made by putting other elements into a structure from the Materials Project or the Crystallography Open Database and relaxing it with the learned potential PET-OMat"}, "values": {"mean_charges_e": {"Na": 0.89, "Y": 2.34, "P": 3.87, "O": -1.59}, "mean_basin_volumes_Å3": {"Na": 8.5, "Y": 12.5, "P": 2.8, "O": 16.3}}, "ground_state": {"method": "r²SCAN", "program": "our DFT code", "energy_above_hull_meV_per_atom": 11, "magnetic_order": "none"}, "notes_on_the_results": {"notes": ["The remaining notes are on the crystal's structure and ground state.", "The crystal lies 11 meV per atom above another structure of this formula, one built by analogy with a form of K₃HoP₂O₈, in space group P-1."]}, "run_times": {"this_property": ["Our DFT code, r²SCAN single point with Bader charges (14 atoms, 245 k-points): 11 s on 16 vCPUs (Intel Xeon)."]}}